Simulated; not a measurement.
{"formula": "SrNi2", "space_group": "C2/m", "property": "Bader charges", "method": {"name": "r²SCAN, with Bader's analysis of the density", "program": "our DFT code", "known_error": "In our tests on over 100 crystals, our DFT code's and VASP's mean charges of an element differed by 0.01 e in the median, and by about 0.3 e at most, in perchlorates, where our DFT code's match a calculation with all the electrons."}, "notes": ["Sites are numbered by element in the order of the structure's list, and are given only where an element's atoms differ by 0.05 e or more.", "A Bader charge is not an oxidation state: in a salt it's usually smaller, and in an alloy it also counts how the atoms share the space.", "Our own script averages the atoms' charges, and gives any maximum of the density on a bond between two like atoms of a non-metal or metalloid to those atoms.", "Electrons between the atoms, as in an electride, count as an atom's unless the density has a maximum there."], "structure": {"cell": {"a": 10.857, "b": 4.025, "c": 5.776, "beta": 113.47}, "sites": [["Sr", "4i", 0.1079, 0, 0.3023], ["Ni", "4i", 0.213, 0, 0.8949], ["Ni", "4i", 0.398, 0, 0.3]], "relaxed_in": "r²SCAN", "starting_structure": "a calculated one from the Alexandria database"}, "values": {"mean_charges_e": {"Sr": 1.26, "Ni": -0.63}, "charges_of_unlike_sites_e": {"Ni1": -0.56, "Ni2": -0.7}, "mean_basin_volumes_Å3": {"Sr": 19.3, "Ni": 19.3}}, "ground_state": {"method": "r²SCAN", "program": "our DFT code", "energy_above_hull_meV_per_atom": 105, "magnetic_order": "none"}, "run_times": {"this_property": ["Our DFT code, r²SCAN single point with Bader charges (6 atoms, 768 k-points): 39 s on 4 vCPUs (Intel Xeon)."]}}